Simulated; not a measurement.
{"formula": "Cs3CuCd2Cl9", "space_group": "C2/m", "property": "Bader charges", "method": {"name": "r²SCAN+U+rVV10 (U = 3 eV on Cu), with Bader's analysis of the density", "program": "our DFT code", "known_error": "In our tests on over 100 crystals, our DFT code's and VASP's mean charges of an element differed by 0.01 e in the median, and by about 0.3 e at most, in perchlorates, where our DFT code's match a calculation with all the electrons."}, "notes": ["Sites are numbered by element in the order of the structure's list, and are given only where an element's atoms differ by 0.05 e or more.", "A Bader charge is not an oxidation state: in a salt it's usually smaller, and in an alloy it also counts how the atoms share the space.", "Our own script averages the atoms' charges, and gives any maximum of the density on a bond between two like atoms of a non-metal or metalloid to those atoms.", "The remaining notes are on the crystal's structure and ground state.", "In our tests on five chlorides and bromides, the gap in r²SCAN with a U was up to 1.5 eV too narrow.", "r²SCAN+U+rVV10 can choose the wrong magnetic order, or give one to a crystal that really has none.", "With a U, an order of the d orbitals can distort a crystal far more than it really does."], "values": {"mean_charges_e": {"Cs": 0.87, "Cu": 1.05, "Cd": 1.23, "Cl": -0.68}, "charges_of_unlike_sites_e": {"Cl1": -0.7, "Cl2": -0.7, "Cl3": -0.71, "Cl4": -0.65}, "mean_basin_volumes_Å3": {"Cs": 35.2, "Cu": 10.8, "Cd": 15.5, "Cl": 28.7}}, "structure": {"cell": {"a": 12.723, "b": 7.172, "c": 8.896, "beta": 91.74}, "sites": [["Cs", "2a", 0, 0, 0], ["Cs", "4i", 0.33, 0, 0.6676], ["Cu", "2c", 0, 0, 0.5], ["Cd", "4i", 0.3368, 0, 0.1749], ["Cl", "2b", 0, 0.5, 0], ["Cl", "4e", 0.25, 0.25, 0], ["Cl", "4i", 0.1786, 0, 0.3383], ["Cl", "8j", 0.0711, 0.2316, 0.658]], "relaxed_in": "r²SCAN+U+rVV10 (U = 3 eV on Cu)", "starting_structure": "a calculated one from the Alexandria database"}, "ground_state": {"method": "r²SCAN+U+rVV10", "program": "our DFT code", "energy_above_hull_meV_per_atom": 19, "magnetic_order": "antiferromagnetic"}, "notes_on_the_results": {"notes": ["The remaining notes are on the crystal's structure and ground state.", "The crystal's relaxation began in space group P-3m1 with 15 atoms in the primitive cell, and didn't keep that symmetry."]}, "run_times": {"this_property": ["Our DFT code, r²SCAN+U+rVV10 single point with Bader charges (30 atoms, 72 k-points, spin-polarised): 2.6 min on 16 vCPUs (Intel Xeon)."]}}